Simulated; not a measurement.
{"formula": "Ba5Sn3", "space_group": "I4/mcm", "property": "Seebeck coefficient against doping and temperature", "of": {"carriers": "electrons"}, "method": {"name": "Boltzmann equation at a constant relaxation time, on r²SCAN's bands with spin–orbit coupling", "program": "The DFT code and BoltzTraP2 26.3.1", "known_error": "In our tests on six undoped semimetals at 300 K, it had the wrong sign in four, and missed the measured coefficients by 9 to 177 μV/K. In later tests with the DFT code on ScAs and WSi₂, whose bands overlap by over 1 eV, it had the right signs, and missed their small coefficients by up to 7 μV/K. Our only test on a doped crystal whose bands overlap by over 0.1 eV in r²SCAN was Cu₃SbSe₄, which is really a semiconductor, and there it missed measured coefficients by up to 340 μV/K. Our checks add no k-points between the lines that a note describes, so a value can occasionally be off by several times what they show, above all where many bands cross near an edge, as in a supercell."}, "notes": ["Each mass is that of one parabolic band with as many electrons and the same conductivity or Seebeck coefficient. Those are of the electrons alone, and count the undoped crystal's own among them.", "The values without an axis are for grains of all orientations side by side.", "While one sign of carrier conducts, the coefficient depends on how the relaxation time changes with energy, and not on its length. The second set of values has scattering in proportion to the density of states, which in doped crystals missed measurements by more, nearly always falling short, and sometimes had the wrong sign. Among undoped semimetals it had the measured sign in CoSi, NbP, NbAs, TaAs and ScAs, but on r²SCAN's bands not in Fe₂VAl.", "Doping only moves the Fermi level in the static crystal's bands, which is crude at 10²¹ per cm³. Phonon drag and polarons are left out, and whether the crystal can be so doped or so heated isn't calculated."], "caution": "Some of these results are doubtful; see the notes after them.", "structure": {"cell": {"a": 9.07, "c": 17.177}, "sites": [["Ba", "4c", 0, 0, 0], ["Ba", "16l", 0.1806, 0.6806, 0.1412], ["Sn", "4a", 0, 0, 0.25], ["Sn", "8h", 0.3857, 0.8857, 0]], "relaxed_in": "r²SCAN", "starting_structure": "a calculated one from the Materials Project"}, "values": {"net_doping_per_cm3": [1e+18, 1e+19, 1e+20, 1e+21], "seebeck_coefficient_microvolt_per_K": {"300 K": [34, 33, 19, -45], "600 K": [35, 34, 23, -54], "900 K": [28, 27, 21, -39]}, "seebeck_coefficient_with_scattering_by_density_of_states_microvolt_per_K": {"300 K": [60, 60, 57, -15], "600 K": [70, 70, 70, 5], "900 K": [59, 59, 61, 30]}, "seebeck_coefficient_by_axis_microvolt_per_K": {"a": {"300 K": [52, 51, 38, -44], "600 K": [58, 57, 49, -41], "900 K": [52, 51, 47, -14]}, "c": {"300 K": [-68, -67, null, null], "600 K": [-128, -127, -122, -86], "900 K": [-147, -147, -144, -106]}}, "conductivity_over_relaxation_time_1e18_per_ohm_m_s": {"300 K": [13, 13, 12, 21], "600 K": [17, 17, 17, 21], "900 K": [21, 21, 20, 22]}, "conductivity_over_relaxation_time_by_axis_1e18_per_ohm_m_s": {"a": {"300 K": [17, 17, 15, 22], "600 K": [23, 23, 21, 22], "900 K": [28, 27, 26, 24]}, "c": {"300 K": [5.9, 6.0, null, 18], "600 K": [6.3, 6.4, 7.4, 18], "900 K": [7.5, 7.6, 8.4, 18]}}, "undoped_seebeck_coefficient_microvolt_per_K": {"300 K": 34, "600 K": 36, "900 K": 28}, "undoped_seebeck_coefficient_with_scattering_by_density_of_states_microvolt_per_K": {"300 K": 60, "600 K": 70, "900 K": 59}, "undoped_seebeck_coefficient_by_axis_microvolt_per_K": {"a": {"300 K": 52, "600 K": 58, "900 K": 52}, "c": {"300 K": -68, "600 K": -128, "900 K": -147}}, "undoped_conductivity_over_relaxation_time_1e18_per_ohm_m_s": {"300 K": 13, "600 K": 17, "900 K": 21}, "undoped_conductivity_over_relaxation_time_by_axis_1e18_per_ohm_m_s": {"a": {"300 K": 17, "600 K": 23, "900 K": 28}, "c": {"300 K": 5.9, "600 K": 6.3, "900 K": 7.5}}, "undoped_carriers_of_each_sign_per_cm3": {"300 K": 1.3e+20, "600 K": 2.1e+20, "900 K": 3.3e+20}, "fermi_level_above_the_conduction_band_bottom_eV": {"300 K": [0.14, 0.14, 0.16, 0.28], "600 K": [0.13, 0.13, 0.14, 0.27], "900 K": [0.12, 0.12, 0.13, 0.26]}, "conductivity_mass_in_electron_masses": {"300 K": [0.77, 0.78, 0.86, 1.4], "600 K": [1.0, 1.0, 1.1, 1.5], "900 K": [1.3, 1.3, 1.4, 1.7]}, "seebeck_mass_in_electron_masses": {"300 K": [0.88, 0.9, 1.0, 1.6], "600 K": [1.2, 1.2, 1.2, 1.5], "900 K": [1.3, 1.3, 1.3, 1.3]}, "highest_power_factor_over_relaxation_time_1e10_W_per_m_K2_s": {"300 K": 4.2, "600 K": 6.1, "900 K": 3.4}, "doping_at_that_power_factor_per_cm3": {"300 K": 1e+21, "600 K": 1e+21, "900 K": 1e+21}, "seebeck_coefficient_at_that_power_factor_microvolt_per_K": {"300 K": -45, "600 K": -54, "900 K": -39}, "overlap_of_these_bands_eV": 0.22}, "ground_state": {"method": "r²SCAN", "program": "dft", "energy_above_hull_meV_per_atom": 16, "magnetic_order": "none"}, "notes_on_the_results": {"notes": ["The undoped crystal's own electrons and holes change the coefficient by 10 μV/K or more up to 10²⁰ per cm³ at 300 K, up to 10²¹ at 600 K and up to 10²¹ at 900 K, and the second set's often at heavier doping and lower temperature too. Those values, of which some even have their sign reversed, hang on the overlap, and on giving electrons and holes the same relaxation time. r²SCAN can close a real gap. HSE06 gives these bands no gap.", "The bands have an overlap of 0.22 eV, against an overlap of 0.23 eV without spin–orbit coupling. A narrow gap or an overlap can change much with the method, and these results with it.", "Within 0.3 eV of their bottom, the conduction bands have minima at Γ (one valley) and at Γ (one valley, 0.13 eV higher).", "The sums count the calculated bands' states within 1.2 eV of the band edges, with BoltzTraP2's limit on the Fermi function's argument (fd._FD_XMAX) set to 60. For the second set, our script finds the mean squared velocity at each energy in bins of 0.005 meV, on up to eight randomly shifted k-meshes.", "BoltzTraP2 interpolated the bands from 399 k-points that symmetry leaves distinct, and misses further points near the edges by about 2 meV. The crystal's lattice planes lie up to 8.6 Å apart, so each k-point near a band edge was put on a line of 12 across the zone, at right angles to those planes. As a check, the sums were repeated with lines of half as many, and with a Fourier series that is smoother from one line to the next, and on a coarser mesh of the interpolated bands, each time with other random shifts. That changes the given tables of Seebeck coefficients and conductivities by 5% or less, with a coefficient's size taken as at least 86 μV/K and at most 500. Any that it changes by over 5%, or doesn't give, is null, as is an axis's coefficient wherever its conductivity is. So is any mass or power factor that rests on one, or itself changes by over 10%, or whose best doping isn't settled.", "If the real crystal has a gap, even HSE06 may leave it too narrow or closed, since the structure was relaxed without one, which can move the bonds that set it.", "The undoped values hang on the overlap, and the coefficient above all on the assumption that electrons and holes have the same relaxation time.", "The highest power factor is sought among the dopings of 10¹⁷ to 10²¹ per cm³ that give the coefficient the carriers' own sign, and leave the Fermi level within 0.5 eV of the overlap. At 300, 600 and 900 K it is still rising at one of those limits. At 300, 600 and 900 K its coefficient is under 100 μV/K in size, so the carriers' own conduction of heat would leave a poor thermoelectric."]}, "run_times": {"this_property": ["r²SCAN+SOC single point with band energies, 4 runs (16 atoms, 75 k-points): from 25 s (bands at 12 k-points) to 2.3 min (bands at 135 k-points) on 16 vCPUs (AMD EPYC), summing to 4.9 min.", "r²SCAN+SOC single point with band energies (16 atoms, 75 k-points, bands at 177 k-points): 6.2 min on 16 vCPUs (Intel Xeon).", "BoltzTraP2, band interpolation and Boltzmann transport, 4 runs (16 atoms, 22 bands): from 14 s to 43 s (both of those: 399 irreducible k-points) on 4 vCPUs (AMD EPYC), summing to 91 s.", "BoltzTraP2, band interpolation and search for valleys (16 atoms, 22 bands, 228 irreducible k-points): 3 s on 4 vCPUs (Intel Xeon).", "Together these used 3.1 vCPU-hours."]}}